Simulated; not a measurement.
{"formula": "Mg3RhIr2In3", "space_group": "P-62m", "property": "plasma frequency and Fermi velocity", "method": {"name": "r²SCAN", "program": "The DFT code and BoltzTraP2 26.3.1", "known_error": "In our tests on 28 metals, its plasma frequencies missed the measured ones by 13% in the median and were mostly too high, most of all in the magnets Fe and FeSn, at 1.7 and 2.6 times the measured."}, "notes": ["BoltzTraP2 interpolated the bands from 285 irreducible k-points. The sums over the Fermi surface are at 300 K, without spin–orbit coupling. The plasma frequency is Drude's, unscreened. All electrons are taken to have one mean free path λ, which isn't calculated. Correlations that make electrons heavier are left out."], "values": {"plasma_frequency_eV": 5.26, "rms_fermi_velocity_1e5_m_per_s": 7.12, "resistivity_times_mean_free_path_1e-16_ohm_m2": 13.3, "lowest_plasma_frequency_eV": 3.82, "highest_plasma_frequency_eV": 5.85, "resistivity_times_mean_free_path_along_best_axis_1e-16_ohm_m2": 11.3, "resistivity_times_mean_free_path_along_worst_axis_1e-16_ohm_m2": 20.5}, "structure": {"cell": {"a": 7.661, "c": 3.139}, "sites": [["Mg", "3f", 0.3855, 0, 0], ["Rh", "1a", 0, 0, 0], ["Ir", "2d", "1/3", "2/3", 0.5], ["In", "3g", 0.7122, 0, 0.5]], "relaxed_in": "r²SCAN", "starting_structure": "a calculated one from the Alexandria database"}, "ground_state": {"method": "r²SCAN", "program": "dft", "energy_above_hull_meV_per_atom": 81, "magnetic_order": "none"}, "notes_on_the_results": {"notes": ["The plasma frequency is 5.85 eV in the ab plane and 3.82 along c, with a root mean square of 5.26. On their own k-mesh, these sums have 0.37 states per eV and atom at the Fermi level.", "The resistivity times λ is 11.3 × 10⁻¹⁶ Ω m² in the ab plane and 20.5 along c, with a harmonic mean of 13.3."]}, "run_times": {"this_property": ["r²SCAN single point with band energies, 2 runs (9 atoms, 325 k-points): 22 s (bands at 56 k-points) and 33 s (bands at 132 k-points) on 4 vCPUs (AMD EPYC).", "r²SCAN single point with band energies, 3 runs (9 atoms, 325 k-points): from 13 s (bands at 285 k-points) to 18 s (bands at 320 k-points) on 16 vCPUs (AMD EPYC), summing to 48 s.", "BoltzTraP2, band interpolation and Boltzmann transport, 3 runs (9 atoms, 6 bands): from 5 s (56 irreducible k-points) to 6 s (132 irreducible k-points) on 4 vCPUs (AMD EPYC), summing to 16 s.", "Together these used 18 vCPU-minutes."]}}